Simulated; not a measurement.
{"material": "amorphous Ti₀.₆Si₀.₄O₂ on Si", "family": "amorphous insulators on silicon, germanium and other cubic channels", "design": {"channel": "Si", "host": "Ti", "guest": "Si", "share": 0.4, "nitrogen": 0}, "what": "one periodic stack of amorphous Ti₀.₆Si₀.₄O₂ and Si(001), with two interfaces", "formula": "Ti24O96Si104", "method": "A stack is periodic, with two abrupt interfaces on Si(001), and has no native oxide, interlayer, hydrogen or fixed charge. The insulator has just enough extra anions to take the electrons of the faces' cut bonds. The insulator was melted and quenched between the faces by the learned potential PET-MAD, with every mass set to 25 u, under restraints that keep the channel whole, its back bonds free of anions, the anions apart and the film unpolarised. Then r²SCAN relaxed it for up to about eight steps at one k-point, with the channel's inner planes held, and lined up the two sides by the potentials at their atoms. The insulator's edges are medians over 6 cells of the glass alone, which PET-MAD quenched and r²SCAN relaxed. They are from PBE0 with 1/ε∞ of exact exchange, in one snapshot of PET-MAD's zero-point and 300 K vibrations. The channel's edges are HSE06's at r²SCAN's lattice, with the valence edge raised as spin–orbit coupling raises r²SCAN's. The code is our DFT code, but for the channel's lattice and spin–orbit shift and the glass's ε∞, which are VASP's.", "check_against_measurements": {"summary": "This method failed its check, against internal photoemission from one group on 12 channels and photoemission from seven groups on silicon. Between channels, a change in the insulator's conduction edge over the channel's valence edge was 0.68 eV off (root mean square), where 0.5 was allowed and predicting no change gives 0.70. A change of insulator was 0.69 eV off for electrons, against 0.64, and 0.87 for holes, against 0.92. Without silica, both were about twice as far off as predicting no change. Against internal photoemission, the conduction edges of insulators other than silica lay 0.5 eV too low on silicon, on average, and 0.5 eV too high on germanium. Barriers for holes were 0.7 eV too high on average, and Al₂O₃'s and HfO₂'s on silicon 0.9 to 2.3 eV too high. Nine of the alloy channels weren't compared, SiGe among them. The channel's gap, which the barrier for electrons subtracts, is unchecked, as are the density, the permittivity and the bonds.", "properties": {}}, "caveats": ["The potential feels no long-range field, and it sets where the ions near the interface end up, and so the interface's dipole. Melting eight pairs again in r²SCAN moved their mean barriers by up to 0.7 eV, and the standard errors leave that out.", "A stack has a gap if r²SCAN gives it over 0.3 eV at its one k-point. The others are averaged in, and the mean is unsound if they are the majority.", "By our own rule, a cell is partly crystallised if its cations' strongest Bragg peak is over half a perfect crystal's. Glassy ones have 0.15 to 0.4 of it, and some lie between.", "The hybrid's gaps of these glasses can miss those of real films by about 2 eV either way. Silica's is 9.9 eV against a measured 8.9 (Afanas'ev and Stesmans, 2000)."], "against_photoemission": "This very pair wasn't compared. In the check's TiO₂ on Si, the barrier for holes is 1.13 eV above one group's measured value. This design may miss by another amount.", "this_stack": {"electron_barrier_ev": 1.167, "hole_barrier_ev": 3.835, "r2scan_gap_at_one_k_point_ev": 0.987}, "mean_of_all_stacks": {"electron_barrier_ev": 0.97, "hole_barrier_ev": 4.032, "percent_with_a_gap": 70.0}, "partly_crystallised": false, "strongest_bragg_peak_of_the_cations": 0.239, "mean_atom_of_the_channel_faces": {"bonds_to_insulator_anions": 2.0, "bonds_to_insulator_cations": 0.0, "bonds_along_the_face": 0.0, "share_with_under_four_bonds": 0.0}, "largest_force_left_ev_angstrom": 0.123, "quench_ps": 14.1, "structure_from_learned_potential": {"lattice_angstrom": [[10.88, 0.0, 0.0], [0.0, 10.88, 0.0], [0.0, 0.0, 32.421]], "sites_fractional": [["Si", 0.0225, 0.0092, 0.413], ["Si", 0.2155, 0.2305, 0.4209], ["Si", 0.0043, 0.5429, 0.4223], ["Si", 0.2161, 0.7391, 0.4113], ["Si", 0.511, 0.004, 0.4109], ["Si", 0.7139, 0.2135, 0.424], ["Si", 0.5301, 0.4944, 0.4261], ["Si", 0.7188, 0.7209, 0.4132], ["Si", 0.1106, 0.3814, 0.3825], ["Si", 0.3669, 0.1301, 0.3785], ["Si", 0.1167, 0.872, 0.368], ["Si", 0.3734, 0.6109, 0.3838], ["Si", 0.6224, 0.3612, 0.3784], ["Si", 0.8687, 0.1242, 0.3807], ["Si", 0.618, 0.865, 0.3717], ["Si", 0.8683, 0.6234, 0.3736], ["Si", 0.9936, 0.2518, 0.338], ["Si", 0.2521, 0.0013, 0.334], ["Si", 0.9907, 0.7449, 0.3315], ["Si", 0.2464, 0.4957, 0.3384], ["Si", 0.4953, 0.2475, 0.3354], ["Si", 0.7504, 0.9985, 0.3357], ["Si", 0.4879, 0.7367, 0.3355], ["Si", 0.7453, 0.4899, 0.3354], ["Si", 0.125, 0.125, 0.2936], ["Si", 0.375, 0.375, 0.2936], ["Si", 0.125, 0.625, 0.2936], ["Si", 0.375, 0.875, 0.2936], ["Si", 0.625, 0.125, 0.2936], ["Si", 0.875, 0.375, 0.2936], ["Si", 0.625, 0.625, 0.2936], ["Si", 0.875, 0.875, 0.2936], ["Si", 0.0, 0.0, 0.2517], ["Si", 0.25, 0.25, 0.2517], ["Si", 0.0, 0.5, 0.2517], ["Si", 0.25, 0.75, 0.2517], ["Si", 0.5, 0.0, 0.2517], ["Si", 0.75, 0.25, 0.2517], ["Si", 0.5, 0.5, 0.2517], ["Si", 0.75, 0.75, 0.2517], ["Si", 0.125, 0.375, 0.2097], ["Si", 0.375, 0.125, 0.2097], ["Si", 0.125, 0.875, 0.2097], ["Si", 0.375, 0.625, 0.2097], ["Si", 0.625, 0.375, 0.2097], ["Si", 0.875, 0.125, 0.2097], ["Si", 0.625, 0.875, 0.2097], ["Si", 0.875, 0.625, 0.2097], ["Si", 0.0, 0.25, 0.1678], ["Si", 0.25, 0.0, 0.1678], ["Si", 0.0, 0.75, 0.1678], ["Si", 0.25, 0.5, 0.1678], ["Si", 0.5, 0.25, 0.1678], ["Si", 0.75, 0.0, 0.1678], ["Si", 0.5, 0.75, 0.1678], ["Si", 0.75, 0.5, 0.1678], ["Si", 0.125, 0.125, 0.1258], ["Si", 0.375, 0.375, 0.1258], ["Si", 0.125, 0.625, 0.1258], ["Si", 0.375, 0.875, 0.1258], ["Si", 0.625, 0.125, 0.1258], ["Si", 0.875, 0.375, 0.1258], ["Si", 0.625, 0.625, 0.1258], ["Si", 0.875, 0.875, 0.1258], ["Si", 0.9993, 0.0001, 0.084], ["Si", 0.2449, 0.2534, 0.0851], ["Si", 0.0011, 0.5009, 0.0814], ["Si", 0.2514, 0.7489, 0.0824], ["Si", 0.5027, 0.9944, 0.0823], ["Si", 0.7545, 0.2465, 0.0827], ["Si", 0.5054, 0.4975, 0.0859], ["Si", 0.7503, 0.7497, 0.0812], ["Si", 0.1256, 0.3731, 0.039], ["Si", 0.3678, 0.123, 0.0463], ["Si", 0.1236, 0.8775, 0.0416], ["Si", 0.3843, 0.619, 0.0436], ["Si", 0.6323, 0.3785, 0.0432], ["Si", 0.8772, 0.1202, 0.0389], ["Si", 0.6236, 0.8703, 0.0358], ["Si", 0.8813, 0.6284, 0.0377], ["Si", 0.0257, 0.2224, 0.9974], ["Si", 0.2315, 0.0202, 0.0011], ["Si", 0.9849, 0.781, 0.9959], ["Si", 0.2836, 0.4744, 0.0018], ["Si", 0.4797, 0.2661, 0.0098], ["Si", 0.7706, 0.9791, 0.9948], ["Si", 0.5244, 0.7088, 0.9961], ["Si", 0.741, 0.5128, 0.9976], ["O", 0.3599, 0.8523, 0.8876], ["O", 0.0621, 0.9772, 0.5382], ["O", 0.7967, 0.45, 0.9557], ["O", 0.4698, 0.6294, 0.8526], ["Ti", 0.7117, 0.8454, 0.7268], ["Si", 0.1521, 0.0488, 0.8593], ["Si", 0.2503, 0.0653, 0.6953], ["Ti", 0.5803, 0.2869, 0.5107], ["O", 0.0232, 0.6962, 0.8674], ["O", 0.7874, 0.9944, 0.5085], ["O", 0.3398, 0.9054, 0.6159], ["Ti", 0.8983, 0.1228, 0.8379], ["O", 0.9565, 0.0719, 0.6577], ["O", 0.6717, 0.905, 0.6747], ["O", 0.7476, 0.4635, 0.7542], ["O", 0.1146, 0.6432, 0.431], ["Ti", 0.9839, 0.9057, 0.66], ["Ti", 0.2565, 0.2835, 0.8196], ["O", 0.4729, 0.6452, 0.5548], ["O", 0.9228, 0.9857, 0.8088], ["O", 0.059, 0.7414, 0.9551], ["O", 0.4758, 0.1096, 0.5928], ["O", 0.4735, 0.4619, 0.9166], ["O", 0.619, 0.2204, 0.902], ["O", 0.1263, 0.3857, 0.8294], ["Ti", 0.735, 0.9263, 0.822], ["O", 0.3342, 0.7331, 0.6958], ["O", 0.8823, 0.3592, 0.8829], ["O", 0.4639, 0.5166, 0.7776], ["O", 0.8037, 0.6981, 0.7493], ["Si", 0.5984, 0.1134, 0.9355], ["O", 0.2478, 0.2784, 0.4664], ["O", 0.31, 0.9337, 0.5183], ["O", 0.5472, 0.1848, 0.9754], ["O", 0.3505, 0.7944, 0.7928], ["O", 0.7151, 0.9564, 0.7649], ["O", 0.6383, 0.7832, 0.5955], ["O", 0.1232, 0.1136, 0.4252], ["O", 0.5707, 0.8765, 0.8323], ["O", 0.2516, 0.853, 0.4429], ["O", 0.0819, 0.5482, 0.5909], ["O", 0.5876, 0.2625, 0.6422], ["Si", 0.6053, 0.1824, 0.6007], ["O", 0.1647, 0.9634, 0.6699], ["O", 0.9095, 0.2663, 0.8061], ["O", 0.7025, 0.6387, 0.5299], ["O", 0.4927, 0.0227, 0.9188], ["Ti", 0.379, 0.5991, 0.92], ["O", 0.5772, 0.8488, 0.5226], ["O", 0.7168, 0.4442, 0.6702], ["O", 0.1303, 0.1207, 0.9837], ["O", 0.7175, 0.036, 0.9513], ["O", 0.6302, 0.0808, 0.4311], ["Ti", 0.2761, 0.3485, 0.5176], ["O", 0.8931, 0.8579, 0.7048], ["O", 0.7477, 0.0662, 0.8526], ["O", 0.0839, 0.7549, 0.6794], ["Si", 0.1612, 0.673, 0.5903], ["O", 0.0252, 0.1128, 0.8747], ["O", 0.1558, 0.1739, 0.7062], ["O", 0.2511, 0.6283, 0.8869], ["O", 0.128, 0.9089, 0.8453], ["O", 0.5229, 0.3562, 0.7158], ["Ti", 0.9767, 0.7131, 0.7258], ["O", 0.2329, 0.7069, 0.5473], ["O", 0.1149, 0.8128, 0.6018], ["O", 0.453, 0.7212, 0.9523], ["Ti", 0.9377, 0.9192, 0.5075], ["Si", 0.1294, 0.4046, 0.603], ["Si", 0.353, 0.6399, 0.5255], ["O", 0.9192, 0.5363, 0.4643], ["Si", 0.3558, 0.0574, 0.6149], ["O", 0.8986, 0.54, 0.8085], ["O", 0.5232, 0.4207, 0.4689], ["O", 0.0362, 0.3218, 0.6297], ["Ti", 0.2036, 0.9344, 0.5632], ["O", 0.2003, 0.1286, 0.8194], ["O", 0.7787, 0.7681, 0.4569], ["Ti", 0.2388, 0.8079, 0.6577], ["O", 0.9822, 0.9388, 0.4547], ["O", 0.3016, 0.9517, 0.9631], ["O", 0.4723, 0.9345, 0.4554], ["O", 0.9383, 0.754, 0.5202], ["O", 0.8758, 0.8779, 0.9818], ["O", 0.3902, 0.7199, 0.4852], ["O", 0.7163, 0.2677, 0.47], ["O", 0.9568, 0.5531, 0.7081], ["Ti", 0.4349, 0.7947, 0.8419], ["Si", 0.599, 0.7273, 0.5519], ["O", 0.3184, 0.4802, 0.7142], ["O", 0.0219, 0.4966, 0.9262], ["Ti", 0.9982, 0.8139, 0.8266], ["Si", 0.7804, 0.5833, 0.7823], ["Ti", 0.514, 0.3378, 0.8826], ["O", 0.6379, 0.6149, 0.9844], ["O", 0.0422, 0.7501, 0.7745], ["Si", 0.9149, 0.3956, 0.9301], ["O", 0.2687, 0.6589, 0.6254], ["Si", 0.3554, 0.8627, 0.4782], ["Si", 0.5422, 0.5425, 0.8194], ["O", 0.3794, 0.362, 0.9902], ["O", 0.3451, 0.1167, 0.6602], ["Ti", 0.3934, 0.8284, 0.7412], ["O", 0.6609, 0.6226, 0.8077], ["O", 0.2368, 0.0835, 0.5846], ["O", 0.4218, 0.3016, 0.5323], ["O", 0.2999, 0.5116, 0.5102], ["Ti", 0.7163, 0.9107, 0.6223], ["O", 0.4892, 0.489, 0.6497], ["O", 0.5507, 0.7949, 0.7358], ["O", 0.9064, 0.2851, 0.7061], ["Ti", 0.8332, 0.6547, 0.4954], ["Ti", 0.8373, 0.4364, 0.7089], ["Ti", 0.9585, 0.3987, 0.8331], ["O", 0.5851, 0.4137, 0.8392], ["Si", 0.3536, 0.9724, 0.9168], ["Ti", 0.0193, 0.2155, 0.6744], ["O", 0.702, 0.0693, 0.6038], ["Ti", 0.3364, 0.5321, 0.6622], ["O", 0.9646, 0.2768, 0.9555], ["O", 0.6448, 0.2743, 0.5624], ["O", 0.1615, 0.3422, 0.5589], ["Ti", 0.6278, 0.984, 0.4946], ["O", 0.3411, 0.3092, 0.7712], ["O", 0.8285, 0.7956, 0.8344], ["O", 0.2577, 0.0636, 0.8943], ["Si", 0.4148, 0.4125, 0.7457], ["O", 0.5525, 0.1183, 0.5083], ["O", 0.3697, 0.2897, 0.8604], ["O", 0.3282, 0.9823, 0.7274], ["O", 0.2518, 0.4229, 0.6313], ["O", 0.6255, 0.6119, 0.4283], ["O", 0.8771, 0.8663, 0.6195], ["Si", 0.5806, 0.385, 0.6703], ["O", 0.2595, 0.547, 0.9587], ["Ti", 0.0986, 0.6385, 0.9117]]}, "structure_after_r2scan": {"lattice_angstrom": [[10.88, 0.0, 0.0], [0.0, 10.88, 0.0], [0.0, 0.0, 32.421]], "sites_fractional": [["Si", 0.0326, 0.0152, 0.4134], ["Si", 0.2186, 0.2367, 0.4217], ["Si", 0.009, 0.5455, 0.4228], ["Si", 0.222, 0.7376, 0.4116], ["Si", 0.5182, 0.0084, 0.4111], ["Si", 0.72, 0.2181, 0.4237], ["Si", 0.5336, 0.4977, 0.4269], ["Si", 0.7216, 0.7228, 0.4152], ["Si", 0.1123, 0.3829, 0.3826], ["Si", 0.3701, 0.1336, 0.3799], ["Si", 0.1232, 0.874, 0.3689], ["Si", 0.3784, 0.6112, 0.3845], ["Si", 0.6251, 0.3642, 0.379], ["Si", 0.8751, 0.1259, 0.3813], ["Si", 0.6219, 0.8661, 0.3725], ["Si", 0.8711, 0.627, 0.375], ["Si", 0.9964, 0.2532, 0.3375], ["Si", 0.2559, 0.004, 0.3342], ["Si", 0.9937, 0.7482, 0.3322], ["Si", 0.2486, 0.4977, 0.3385], ["Si", 0.4977, 0.2497, 0.3355], ["Si", 0.7533, 0.0006, 0.336], ["Si", 0.4903, 0.7381, 0.3358], ["Si", 0.7483, 0.493, 0.3358], ["Si", 0.125, 0.125, 0.2936], ["Si", 0.375, 0.375, 0.2936], ["Si", 0.125, 0.625, 0.2936], ["Si", 0.375, 0.875, 0.2936], ["Si", 0.625, 0.125, 0.2936], ["Si", 0.875, 0.375, 0.2936], ["Si", 0.625, 0.625, 0.2936], ["Si", 0.875, 0.875, 0.2936], ["Si", 0.0, 0.0, 0.2517], ["Si", 0.25, 0.25, 0.2517], ["Si", 0.0, 0.5, 0.2517], ["Si", 0.25, 0.75, 0.2517], ["Si", 0.5, 0.0, 0.2517], ["Si", 0.75, 0.25, 0.2517], ["Si", 0.5, 0.5, 0.2517], ["Si", 0.75, 0.75, 0.2517], ["Si", 0.125, 0.375, 0.2097], ["Si", 0.375, 0.125, 0.2097], ["Si", 0.125, 0.875, 0.2097], ["Si", 0.375, 0.625, 0.2097], ["Si", 0.625, 0.375, 0.2097], ["Si", 0.875, 0.125, 0.2097], ["Si", 0.625, 0.875, 0.2097], ["Si", 0.875, 0.625, 0.2097], ["Si", 0.0, 0.25, 0.1678], ["Si", 0.25, 0.0, 0.1678], ["Si", 0.0, 0.75, 0.1678], ["Si", 0.25, 0.5, 0.1678], ["Si", 0.5, 0.25, 0.1678], ["Si", 0.75, 0.0, 0.1678], ["Si", 0.5, 0.75, 0.1678], ["Si", 0.75, 0.5, 0.1678], ["Si", 0.125, 0.125, 0.1258], ["Si", 0.375, 0.375, 0.1258], ["Si", 0.125, 0.625, 0.1258], ["Si", 0.375, 0.875, 0.1258], ["Si", 0.625, 0.125, 0.1258], ["Si", 0.875, 0.375, 0.1258], ["Si", 0.625, 0.625, 0.1258], ["Si", 0.875, 0.875, 0.1258], ["Si", 0.9991, 0.0017, 0.0839], ["Si", 0.2466, 0.2522, 0.086], ["Si", 0.0002, 0.5021, 0.0827], ["Si", 0.2506, 0.7503, 0.083], ["Si", 0.5026, 0.9952, 0.0828], ["Si", 0.754, 0.2482, 0.0833], ["Si", 0.5049, 0.4993, 0.0866], ["Si", 0.7482, 0.7518, 0.0819], ["Si", 0.1289, 0.3772, 0.0418], ["Si", 0.3692, 0.1234, 0.0465], ["Si", 0.1247, 0.879, 0.0417], ["Si", 0.3838, 0.6219, 0.0448], ["Si", 0.6344, 0.3832, 0.0445], ["Si", 0.8785, 0.1262, 0.0393], ["Si", 0.6251, 0.8758, 0.0358], ["Si", 0.8791, 0.6295, 0.0398], ["Si", 0.0291, 0.2331, 1.0], ["Si", 0.2293, 0.0256, 0.0019], ["Si", 0.9814, 0.7797, 0.9992], ["Si", 0.287, 0.4738, 0.0041], ["Si", 0.4834, 0.2695, 0.0127], ["Si", 0.7756, 0.9848, 0.9955], ["Si", 0.5249, 0.7128, 0.999], ["Si", 0.7413, 0.5176, 0.9984], ["O", 0.3701, 0.866, 0.8896], ["O", 0.072, 0.9936, 0.5377], ["O", 0.8011, 0.4616, 0.9555], ["O", 0.472, 0.6515, 0.8488], ["Ti", 0.7341, 0.8814, 0.7313], ["Si", 0.171, 0.0861, 0.8618], ["Si", 0.2763, 0.1075, 0.6974], ["Ti", 0.5856, 0.2921, 0.5097], ["O", 0.0292, 0.7458, 0.8721], ["O", 0.8018, 0.0083, 0.5078], ["O", 0.3856, 0.9254, 0.634], ["Ti", 0.909, 0.1681, 0.8486], ["O", 0.9815, 0.106, 0.6634], ["O", 0.6988, 0.9338, 0.6773], ["O", 0.7714, 0.4954, 0.7578], ["O", 0.1212, 0.6437, 0.4328], ["Ti", 0.009, 0.9393, 0.6663], ["Ti", 0.2663, 0.3211, 0.8174], ["O", 0.4979, 0.6633, 0.561], ["O", 0.9393, 0.0292, 0.8176], ["O", 0.0509, 0.721, 0.9597], ["O", 0.5016, 0.1195, 0.5959], ["O", 0.4802, 0.4818, 0.9181], ["O", 0.6077, 0.2349, 0.9051], ["O", 0.1387, 0.4227, 0.8312], ["Ti", 0.7525, 0.9663, 0.8263], ["O", 0.3437, 0.7896, 0.7098], ["O", 0.8732, 0.3344, 0.8853], ["O", 0.4906, 0.5388, 0.7747], ["O", 0.8234, 0.7317, 0.7542], ["Si", 0.605, 0.1251, 0.9386], ["O", 0.2527, 0.2987, 0.4657], ["O", 0.3215, 0.942, 0.5168], ["O", 0.5645, 0.1921, 0.9805], ["O", 0.3673, 0.8521, 0.7972], ["O", 0.7388, 0.995, 0.7688], ["O", 0.6725, 0.7995, 0.5982], ["O", 0.129, 0.1188, 0.4307], ["O", 0.5912, 0.9072, 0.8381], ["O", 0.2616, 0.8461, 0.4447], ["O", 0.1106, 0.5707, 0.5936], ["O", 0.6235, 0.2747, 0.6429], ["Si", 0.6296, 0.1966, 0.6003], ["O", 0.191, 0.9938, 0.678], ["O", 0.9283, 0.3006, 0.8123], ["O", 0.7239, 0.647, 0.5338], ["O", 0.5013, 0.0266, 0.9266], ["Ti", 0.3724, 0.6088, 0.9242], ["O", 0.5996, 0.8595, 0.5252], ["O", 0.7466, 0.4618, 0.6728], ["O", 0.1296, 0.1286, 0.9857], ["O", 0.7287, 0.0495, 0.9521], ["O", 0.6376, 0.0848, 0.4319], ["Ti", 0.2871, 0.3608, 0.5173], ["O", 0.9172, 0.895, 0.7113], ["O", 0.7596, 0.0998, 0.8604], ["O", 0.1017, 0.7885, 0.684], ["Si", 0.1908, 0.6945, 0.5962], ["O", 0.0481, 0.1491, 0.8809], ["O", 0.1809, 0.2162, 0.7081], ["O", 0.2481, 0.6437, 0.8899], ["O", 0.1454, 0.9464, 0.8484], ["O", 0.5474, 0.3747, 0.7145], ["Ti", 0.9981, 0.7481, 0.7303], ["O", 0.2649, 0.7294, 0.5537], ["O", 0.1456, 0.8351, 0.6055], ["O", 0.4474, 0.7284, 0.9561], ["Ti", 0.9486, 0.9295, 0.5065], ["Si", 0.1476, 0.4221, 0.601], ["Si", 0.3802, 0.6543, 0.5309], ["O", 0.9281, 0.5408, 0.4662], ["Si", 0.3828, 0.0694, 0.6192], ["O", 0.9096, 0.5697, 0.8166], ["O", 0.5211, 0.4244, 0.4703], ["O", 0.0554, 0.3558, 0.6328], ["Ti", 0.2114, 0.9422, 0.5599], ["O", 0.2122, 0.1665, 0.8213], ["O", 0.7828, 0.7735, 0.4589], ["Ti", 0.2669, 0.8376, 0.6654], ["O", 0.9914, 0.9372, 0.4539], ["O", 0.2934, 0.9594, 0.9623], ["O", 0.4842, 0.9371, 0.4559], ["O", 0.9516, 0.7665, 0.5209], ["O", 0.8779, 0.8798, 0.983], ["O", 0.4124, 0.727, 0.4891], ["O", 0.7194, 0.2724, 0.4702], ["O", 0.9782, 0.5863, 0.7138], ["Ti", 0.4548, 0.8218, 0.844], ["Si", 0.626, 0.7417, 0.5553], ["O", 0.3483, 0.5049, 0.7091], ["O", 0.0025, 0.5018, 0.9065], ["Ti", 0.0108, 0.8615, 0.829], ["Si", 0.7992, 0.6155, 0.7866], ["Ti", 0.52, 0.3617, 0.8827], ["O", 0.6373, 0.6192, 0.9859], ["O", 0.0596, 0.7882, 0.7792], ["Si", 0.9113, 0.3986, 0.9285], ["O", 0.2915, 0.6771, 0.6341], ["Si", 0.3685, 0.8649, 0.478], ["Si", 0.5565, 0.5666, 0.8187], ["O", 0.3827, 0.3626, 0.9917], ["O", 0.3598, 0.156, 0.6591], ["Ti", 0.4206, 0.8904, 0.7472], ["O", 0.676, 0.6503, 0.8108], ["O", 0.2639, 0.0733, 0.5879], ["O", 0.4235, 0.2931, 0.5323], ["O", 0.324, 0.5237, 0.521], ["Ti", 0.7436, 0.9322, 0.6248], ["O", 0.5244, 0.499, 0.6454], ["O", 0.5745, 0.8353, 0.7416], ["O", 0.9369, 0.3179, 0.7139], ["Ti", 0.8474, 0.6632, 0.4962], ["Ti", 0.863, 0.4665, 0.7131], ["Ti", 0.9732, 0.4311, 0.8418], ["O", 0.5981, 0.4398, 0.8408], ["Si", 0.3614, 0.986, 0.9186], ["Ti", 0.0414, 0.2516, 0.6783], ["O", 0.7311, 0.0875, 0.6029], ["Ti", 0.3672, 0.5307, 0.6552], ["O", 0.9807, 0.3035, 0.9587], ["O", 0.6538, 0.2901, 0.5614], ["O", 0.1637, 0.3547, 0.5571], ["Ti", 0.6419, 0.9915, 0.4939], ["O", 0.3563, 0.3412, 0.7692], ["O", 0.8415, 0.8318, 0.836], ["O", 0.2834, 0.0909, 0.895], ["Si", 0.4384, 0.4361, 0.743], ["O", 0.5649, 0.1211, 0.5104], ["O", 0.3743, 0.3262, 0.8593], ["O", 0.3633, 0.0458, 0.7321], ["O", 0.2821, 0.427, 0.6238], ["O", 0.6305, 0.6138, 0.4324], ["O", 0.906, 0.8947, 0.6255], ["Si", 0.6126, 0.3994, 0.6695], ["O", 0.2571, 0.5422, 0.9604], ["Ti", 0.0914, 0.653, 0.9098]]}, "definitions": "The barrier for holes is the channel's valence edge less the insulator's, and that for electrons is the insulator's conduction edge less the channel's. By our own rule, the glass's valence edge passes over one filled level for every 20 anions, which in oxides usually puts it 0.2 to 0.7 eV under the highest, and with nitrogen can put it further. Its conduction edge passes over up to as many empty levels that are spread over fewer than ten atoms.", "run_times": ["r²SCAN and HSE06 on the channel's crystal in our DFT code (8 atoms): 26 s on 16 vCPUs (Intel Xeon).", "melt, quench and vibrations of the glass with PET-MAD, 6 runs (105 atoms): 3,016 to 3,149 s each on 4 vCPUs (AMD EPYC).", "r²SCAN relaxation of the glass in our DFT code, 6 runs (105 atoms): 225 to 812 s each on 16 vCPUs (AMD EPYC, Intel Xeon).", "levels of the glass in our DFT code, once with HSE06 and twice with dielectric-dependent PBE0, 6 runs (105 atoms): 251 to 456 s each on 16 vCPUs (AMD EPYC, Intel Xeon).", "melt and quench of the insulator on the channel with PET-MAD, 10 runs (224 atoms): 830 to 1,392 s each on 16 vCPUs (AMD EPYC, Intel Xeon).", "r²SCAN relaxation of the stack in our DFT code, 10 runs (224 atoms): 126 to 405 s each on 16 vCPUs (Intel Xeon)."]}